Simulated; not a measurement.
{"formula": "Zn2(PO4)(OH)", "space_group": "Pnnm", "property": "refractive index and optical absorption", "method": {"name": "r²SCAN by independent particles, moved to HSE06's gap, without excitons, local fields, phonons or spin–orbit coupling", "program": "dft", "known_error": "In our tests on 54 crystals with direct gaps over 1.2 eV, it missed the refractive index measured below the gap by 3% on average, while Abbe numbers were about a quarter too high, and absorption near the edge was often only half the measured."}, "notes": ["The remaining notes are on the crystal's structure and ground state.", "A measured crystal that otherwise matches it is reported with a distortion to a lower symmetry, which the calculated one lacks.", "A real form can lie above another if it is made at high pressure or temperature. DFT can also misrank two forms, as r²SCAN puts rutile above anatase, and hcp Co above bcc.", "The gap in r²SCAN is typically 20 to 30% too narrow, by our tests."], "caution": "The crystal's structure or ground state is in some doubt; see the notes after the results.", "values": {"refractive_index_at_long_wavelengths": 1.65, "electronic_permittivity": 2.72, "refractive_index_at_589_nm": 1.66, "refractive_index_at_589_nm_by_polarisation": {"along a": 1.66, "along b": 1.67, "along c": 1.66}, "birefringence_at_long_wavelengths": 0.014, "birefringence_at_589_nm": 0.015, "abbe_number": 68, "onset_of_direct_absorption_at_1_per_μm_eV": 5.95, "onset_above_band_gap_eV": 0.79, "onset_of_direct_absorption_at_10_per_μm_eV": 7.28, "direct_absorption_at_589_nm_per_μm": 0, "efficiency_of_an_ideal_solar_cell_0.5_μm_thick_by_direct_absorption_percent": 0.0}, "measured": ["Measured on Zn2PHO5 (P-1): refractive index 1.66 (at 589 nm, least principal value).", "Measured on Zn2PO4(OH) (tarbuttite, P-1): refractive index 1.713 (at 589 nm, greatest principal value).", "Measured on Zn2PHO5 (P-1): refractive index 1.713 (at 589 nm, greatest principal value).", "Measured on Zn2PO4OH (phase not stated): refractive index 1.66 (at 589 nm, least principal value).", "Measured on Zn2PO4OH (phase not stated): refractive index 1.713 (at 589 nm, greatest principal value).", "Measured on Zn2PO4(OH) (tarbuttite, P-1): refractive index 1.705 (at 589 nm, middle principal value).", "Measured on Zn2PO4(OH) (tarbuttite, P-1): refractive index 1.66 (at 589 nm, least principal value)."], "structure": {"cell": {"a": 8.059, "b": 8.303, "c": 5.962}, "sites": [["Zn", "4e", 0, 0, 0.2473], ["Zn", "4g", 0.1368, 0.3641, 0], ["H", "4g", 0.2259, 0.0812, 0], ["P", "4g", 0.2498, 0.7408, 0], ["O", "4g", 0.113, 0.6098, 0], ["O", "4g", 0.1149, 0.125, 0], ["O", "4g", 0.4178, 0.6491, 0], ["O", "8h", 0.232, 0.849, 0.2092]], "relaxed_in": "r²SCAN", "starting_structure": "a measured one from the Crystallography Open Database"}, "ground_state": {"method": "r²SCAN", "program": "dft", "energy_above_hull_meV_per_atom": 7, "magnetic_order": "none"}, "notes_on_the_results": {"notes": ["Every transition is moved up by 1.39 eV, which makes the least direct gap 5.43 eV, as in HSE06. The band gap in HSE06 is 5.16 eV, and without phonons nothing is absorbed between the two.", "The transition across r²SCAN's least direct gap, at Γ, is forbidden or nearly so: its Kane energy 2|p|²/m is under 0.01 eV. The first transition at that point whose mean Kane energy is 1 eV or more lies 1.51 eV higher.", "Direct absorption that is under 1 per μm, but can still matter in a thick piece, begins at the least direct gap of 5.43 eV.", "Some polarisation reaches 1 per μm at 5.80 eV, and at 6.64 eV all of them do, a spread of 0.83 eV. By axis, it is first reached at 6.64 eV along a, 5.80 eV along b and 5.92 eV along c.", "The onsets share the error of HSE06's gap. In our tests on crystals other than halides to which it gave 4 to 6 eV, HSE06 missed 14 measured band gaps by 0.4 eV on average, nearly always too narrow, and 28 edges of absorption by as much, either way.", "The remaining notes are on the crystal's structure and ground state.", "The crystal's relaxation began in space group P2_12_12 with 36 atoms in the primitive cell, and ended within 0.03 Å of the higher symmetry of space group Pnnm.", "The crystal lies 7 meV per atom above another structure of this formula, a measured one (COD 9009553) in space group P-1."]}, "run_times": {"this_property": ["HSE06 single point (36 atoms, 16 k-points): 29 s on 16 vCPUs (AMD EPYC).", "r²SCAN single point with independent-particle optics (36 atoms, 48 k-points, 24-point k-mesh for the optics, 213 bands, k·p interpolation between the k-points): 2.2 min on 4 vCPUs (AMD EPYC).", "r²SCAN single point with independent-particle optics (36 atoms, 48 k-points, 1 k-point for the optics, 57 empty bands): 71 s on 4 vCPUs (AMD EPYC).", "Together these used 21 vCPU-minutes."]}}